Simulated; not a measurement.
{"formula": "VIrAl2", "space_group": "Fm-3m", "property": "magnetocrystalline anisotropy and orbital moments", "method": {"name": "r²SCAN with spin–orbit coupling, by second variation with a local stand-in for r²SCAN's exchange–correlation kernel in the spins' response", "program": "dft", "known_error": "We haven't tested its orbital moments against measurements."}, "notes": ["Orbital moments are means over a site's atoms, within atomic spheres, in second variation, and positive where parallel to the atom's spin.", "The finest k-mesh has 729 points, with 44 empty bands and a smearing of 0.1 eV.", "The remaining notes are on the crystal's structure and ground state.", "r²SCAN can give a metal moments that are too large, or that the real one lacks, and can choose the wrong order."], "structure": {"cell": {"a": 6.069}, "sites": [["V", "4a", 0, 0, 0], ["Ir", "4b", 0.5, 0.5, 0.5], ["Al", "8c", 0.25, 0.25, 0.25]], "relaxed_in": "r²SCAN", "starting_structure": "a calculated one from the Alexandria database"}, "values": {"anisotropy_constant_MJ_per_m3": null, "spin_magnetisation_T": 0.58, "orbital_moments_μB": {"spins along a": {"V": 0.044, "Ir": 0.01, "Al": -0.002}}}, "ground_state": {"method": "r²SCAN", "program": "dft", "energy_above_hull_meV_per_atom": 0, "magnetic_order": "ferromagnetic"}, "notes_on_the_results": {"notes": ["Spin–orbit coupling is added to the collinear state by second variation. In r²SCAN the spin moments within atomic spheres are V 2.24, Ir 0.13 μB.", "The crystal and its order are cubic, so to second order in the coupling no direction is favoured. The fourth-order constant that is left isn't calculated. In a metal it is usually some hundredths of a MJ/m³, but can be much more where an atom has a large orbital moment."]}, "run_times": {"this_property": ["r²SCAN single point with force-theorem magnetic anisotropy (4 atoms, 9×9×9 k-mesh, spin-polarised): 15 s on 4 vCPUs (Intel Xeon)."]}}